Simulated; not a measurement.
{"formula": "Cu2HfIn", "space_group": "Fm-3m", "property": "phonon-limited electrical resistivity", "method": {"name": "Harmonic phonons and their coupling to the electrons by linear response in PBEsol, with spin–orbit coupling, and then the Boltzmann equation, whose result our own script scales to the converged plasma energy", "program": "dft", "known_error": "In our tests on 16 heavy metals it gave 0.6 to 1.3 times the measured resistivities, and typically 0.85 times."}, "notes": ["The mesh of phonons stands for a supercell 13 Å wide. The electrons' smearing of 0.4 eV, with which the phonons were calculated, can hide a weak charge-density wave. For the sums over the Fermi surface, the phonons and their coupling were interpolated onto a much denser mesh.", "The wire is a square one along an edge of the cubic cell, whose walls scatter every electron diffusely. Wires in other directions may differ: in our two tests on cubic metals, they gave up to 7% more in NiAl, and about twice as much in ReO₃.", "In our tests on 19 superconductors, which were without spin–orbit coupling, λ in PBEsol missed the value inferred from experiment by a factor of 1.4 on average.", "It's in PBEsol since we don't run r²SCAN's linear response with spin–orbit coupling."], "caution": "Some of these results are doubtful; see the notes after them.", "structure": {"cell": {"a": 6.349}, "sites": [["Cu", "8c", 0.25, 0.25, 0.25], ["Hf", "4a", 0, 0, 0], ["In", "4b", 0.5, 0.5, 0.5]], "relaxed_in": "r²SCAN", "starting_structure": "a calculated one from the Materials Project"}, "values": {"resistivity_300K_microohm_cm": 13, "resistivity_rise_300K_percent_per_K": 0.35, "resistivity_77K_microohm_cm": 2.6, "resistivity_of_8nm_wire_along_best_of_three_axes_300K_microohm_cm": 24, "current_weighted_mean_free_path_300K_nm": 9.6, "drude_lifetime_300K_fs": 13, "electronic_thermal_conductivity_by_wiedemann_franz_300K_W_per_m_K": 56, "plasma_energy_eV": 5.5, "root_mean_square_fermi_speed_1e6_m_per_s": 0.75, "states_of_both_spins_at_fermi_level_per_eV_per_atom": 0.32, "electron_phonon_coupling_lambda": 0.29, "transport_electron_phonon_coupling": 0.33, "phonon_energy_below_which_half_of_the_transport_coupling_lies_meV": 10, "phonon_energy_below_which_half_of_the_resistivity_at_77K_lies_meV": 9.6}, "ground_state": {"method": "r²SCAN", "program": "dft", "energy_above_hull_meV_per_atom": 0, "magnetic_order": "none"}, "notes_on_the_results": {"notes": ["The values aren't for the structure given, but for the one to which it relaxes again in PBEsol without spin–orbit coupling, where its volume is 1.7% smaller.", "In μΩ cm, the resistivity is 1207 times the transport coupling, λ_tr, over the square of the plasma energy in eV, times 0.98 for how fully 300 K excites the phonons, and times 0.99 for the rest: the current favours the states that scatter least, and the bands change within kT of the Fermi level. The rise with temperature and the value at 77 K are by Ziman's formula, which at 77 K lay 10 to 80% above the full Boltzmann equation in our tests.", "The mean free path isn't scaled to the converged plasma energy, and its convergence with the mesh for the Fermi surface wasn't checked. With an eighth of the points on the mesh for the Fermi surface, the resistivity comes out 2% lower, and the wire's differs by 1%. The full mesh's density of states is within 3% of the converged one. The phonons' own mesh wasn't refined. The phonons were calculated directly at none of the wavevectors that would double the primitive cell, so an instability there could be missed."]}, "run_times": {"this_property": ["PBEsol single point (4 atoms, 5×5×5 k-mesh): 4 s on 4 vCPUs (Intel Xeon 6975P-C).", "PBEsol relaxation (4 atoms, 9×9×9 k-mesh, 5 steps): 7 s on 4 vCPUs (Intel Xeon 6975P-C).", "PBEsol relaxation (4 atoms, 15×15×15 k-mesh, 4 steps): 4 s on 16 vCPUs (AMD EPYC).", "PBEsol+SOC DFPT electron–phonon coupling with its ground state, Boltzmann resistivity and Eliashberg equations (4 atoms, 9×9×9 k-mesh, 3×3×3 q-mesh, 22×22×22 fine k- and q-mesh): 26 min on 60 vCPUs (Intel Xeon).", "Together these used 26 vCPU-hours."]}}